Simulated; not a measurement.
{"material": "amorphous Nb₅₃La₄₇ oxide", "nominal_atomic_percent": {"La": 15.51, "Nb": 17.49, "O": 67.0}, "how_its_cells_were_made": "The learned potential PET-MAD-S 1.6 cooled 6 melts of about 101 atoms (starting temperature 3700 to 4300 K) at 80 to 94 K/ps, with its pressure corrected to DFT's, to 45% of their starting temperature, and then to 300 K in a few ps. VASP, in r²SCAN+rVV10 without spin, then relaxed each glass's atoms and volume at 0 K. Springs kept the hot anions from pairing. So fast a quench leaves more disorder than a real glass has, and the composition may really crystallise or unmix.", "cell": "Number 6 of 6. One cell's values scatter about the glass's.", "atoms_in_the_cell": {"La": 16, "Nb": 18, "O": 69}, "structure": {"method": "A learned potential's quench, last relaxed in r²SCAN+rVV10 by our DFT code.", "cubic_cell_side_angstrom": 11.495, "positions_angstrom": {"La": [[4.24, 8.7, 5.25], [3.39, 0.28, 8.23], [11.17, 0.28, 1.94], [9.37, 1.58, 5.85], [5.93, 8.15, 8.51], [10.74, 4.83, 0.12], [8.03, 9.57, 4.01], [0.3, 10.11, 10.04], [4.1, 1.99, 1.07], [10.85, 6.92, 7.89], [4.14, 5.8, 0.19], [1.36, 3.44, 6.39], [5.04, 2.94, 4.67], [7.51, 10.9, 11.15], [10.86, 7.03, 4.29], [7.74, 5.02, 2.7]], "Nb": [[10.91, 3.62, 3.38], [9.04, 9.99, 7.71], [0.73, 10.33, 6.11], [8.34, 4.54, 8.52], [4.02, 9.52, 10.96], [7.15, 3.19, 11.14], [6.72, 7.8, 1.17], [5.02, 10.44, 2.46], [7.86, 1.43, 2.78], [2.56, 0.36, 3.99], [6.11, 0.1, 6.16], [7.69, 6.46, 5.77], [2.78, 5.37, 3.86], [9.85, 8.58, 1.15], [1.43, 7.67, 1.21], [10.54, 1.75, 9.45], [2.62, 6.7, 8.55], [2.4, 3.25, 9.91]], "O": [[9.65, 0.15, 8.98], [3.69, 4.2, 2.77], [8.53, 7.01, 1.14], [5.65, 3.94, 0.35], [7.01, 1.41, 4.85], [11.32, 2.45, 4.83], [6.44, 1.47, 11.15], [2.62, 2.61, 8.09], [7.83, 11.43, 6.9], [1.25, 7.76, 9.22], [5.26, 10.23, 9.79], [0.52, 3.36, 10.06], [2.61, 10.37, 10.17], [1.37, 5.73, 7.47], [3.74, 7.49, 7.31], [0.51, 9.42, 1.02], [2.7, 1.9, 5.03], [6.55, 2.82, 2.62], [8.32, 7.12, 4.07], [2.68, 10.71, 5.81], [4.39, 0.89, 3.27], [3.99, 11.05, 0.91], [3.39, 10.04, 3.38], [11.1, 2.17, 7.73], [10.24, 8.94, 2.95], [8.48, 4.1, 0.64], [3.22, 8.21, 0.92], [5.9, 6.31, 1.9], [9.04, 2.84, 9.89], [6.78, 4.06, 9.47], [9.18, 0.24, 3.68], [3.34, 4.58, 5.43], [3.77, 6.86, 3.95], [1.85, 0.96, 2.35], [8.04, 9.34, 1.59], [3.25, 5.07, 9.43], [10.99, 7.2, 0.42], [7.62, 6.18, 7.83], [3.24, 1.61, 10.33], [1.37, 7.05, 2.95], [8.54, 3.48, 7.11], [6.86, 4.99, 5.05], [6.31, 7.36, 10.91], [5.81, 10.52, 4.62], [0.69, 11.12, 4.29], [8.82, 1.23, 1.19], [10.39, 10.92, 6.36], [6.33, 7.73, 6.02], [10.4, 9.02, 8.58], [8.77, 8.69, 6.4], [2.91, 3.75, 0.17], [5.19, 10.25, 7.16], [3.91, 7.76, 9.93], [6.68, 11.49, 2.27], [10.22, 5.3, 2.69], [5.9, 8.75, 2.97], [0.52, 8.48, 5.99], [11.47, 0.85, 10.85], [1.69, 6.04, 0.35], [5.72, 9.5, 0.7], [1.16, 10.93, 7.88], [7.76, 9.57, 9.01], [4.99, 1.47, 6.67], [9.07, 3.02, 3.59], [9.76, 9.98, 11.41], [9.87, 5.34, 9.35], [11.37, 2.89, 1.8], [0.83, 4.83, 4.28], [9.68, 6.0, 6.04]]}}, "density": {"method": "The volume that VASP's r²SCAN+rVV10 gave after the learned potential's quench.", "known_error": "It was 4% from the measured density (root mean square) in 45 oxide glasses and dense films.", "g_per_cm3": 5.47}, "thermal_conductivity": {"method": "Calculated by the harmonic theory of Allen and Feldman, in r²SCAN+rVV10 without spin, by our plane-wave PAW DFT code. That relaxed the cell's atoms again at its volume, to 0.003 eV/Å, and found its force constants by perturbation theory, at 500 eV and Γ. They were interpolated to 4×4×4 wavevectors, with the long-ranged forces of the Born charges. A mode's diffusivity sums its couplings to the others by the heat flux, and we gave that sum's delta function a Gaussian's standard deviation of 0.95 meV, which is four spacings of the lower half of the modes. The modes have Bose–Einstein statistics, and the structure is frozen at every temperature. Anharmonicity, the long free paths of sound waves, any electrons' heat and a film's interfaces are left out.", "known_error": "It usually reads low, and it failed its check on films. For about 55 bulk oxide glasses at room temperature, it gave a median 0.8 of the measured value, and 0.65 to 1.1 for eight in ten. About a quarter of those were measured as diffusivities, which we multiplied by our own heat capacities. For 19 oxide and nitride films the median was 0.8 too, but that range was 0.5 to 1.6, and it predicted the changes between one laboratory's films no better than assuming none. In–Zn and In–Ga–Zn oxides read 0.45 to 0.75, and no oxide of Hf or Zr could be checked. Other temperatures are nearly unchecked, and the cold values can be much lower still, as Si₃N₄'s was at 100 K.", "at_300_k_w_per_m_k": 0.686, "along_x_y_and_z_at_300_k_w_per_m_k": [0.735, 0.65, 0.674], "by_temperature_w_per_m_k": {"100 K": 0.373, "150 K": 0.495, "200 K": 0.581, "250 K": 0.642, "300 K": 0.686, "400 K": 0.742, "500 K": 0.774, "600 K": 0.793}}, "dielectric_response": {"method": "Perturbation theory in r²SCAN+rVV10 by our DFT code, on a shifted 2×2×2 mesh, with the ions' part from the harmonic modes at Γ. One soft mode can dominate that part in a cell.", "known_error": "These weren't themselves checked against measurements. In 356 oxide cells both constants were a median 2% above those of a method in VASP, whose static constant erred by about 25% against measured oxides. That one was 1.6 to 1.8 times too high for five of nine films with much La or Zr, and only 0.4 to 0.6 of the four highest measured constants, those of Nb₂O₅, SrTa₂O₆, LaLuO₃ and a bismuth borate.", "electronic_dielectric_constant": 4.32, "static_dielectric_constant": 21.8, "mean_born_charges_e": {"La": 4.38, "Nb": 5.4, "O": -2.43}}, "run_times": ["r²SCAN+rVV10 relaxation, perturbation theory with a field and Allen–Feldman sums in our DFT code (103 atoms): 763 s on 16 vCPUs (AMD EPYC)."]}